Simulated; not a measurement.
{"formula": "Sc4Pt7Ga6", "space_group": "Im-3m", "property": "plasma frequency and Fermi velocity", "method": {"name": "r²SCAN", "program": "The DFT code and BoltzTraP2 26.3.1", "known_error": "In our tests on 28 metals, its plasma frequencies missed the measured ones by 13% in the median and were mostly too high, most of all in the magnets Fe and FeSn, at 1.7 and 2.6 times the measured."}, "notes": ["BoltzTraP2 interpolated the bands from 35 irreducible k-points. The sums over the Fermi surface are at 300 K, without spin–orbit coupling. The plasma frequency is Drude's, unscreened. All electrons are taken to have one mean free path λ, which isn't calculated. Correlations that make electrons heavier are left out."], "values": {"plasma_frequency_eV": 2.92, "rms_fermi_velocity_1e5_m_per_s": 4.4, "resistivity_times_mean_free_path_1e-16_ohm_m2": 26.3}, "structure": {"cell": {"a": 8.234}, "sites": [["Sc", "8c", 0.25, 0.25, 0.25], ["Pt", "2a", 0, 0, 0], ["Pt", "12d", 0.25, 0, 0.5], ["Ga", "12e", 0.3112, 0, 0]], "relaxed_in": "r²SCAN", "starting_structure": "a calculated one from the Alexandria database"}, "ground_state": {"method": "r²SCAN", "program": "dft", "energy_above_hull_meV_per_atom": 0, "magnetic_order": "none"}, "notes_on_the_results": {"notes": ["On their own k-mesh, these sums have 0.28 states per eV and atom at the Fermi level."]}, "run_times": {"this_property": ["r²SCAN single point with band energies (17 atoms, 6×6×6 k-mesh, bands at 20 k-points): 23 s on 4 vCPUs (Intel Xeon).", "r²SCAN single point with band energies, 2 runs (17 atoms, 6×6×6 k-mesh): 7 s (bands at 35 k-points) and 2.4 min (bands at 320 k-points) on 16 vCPUs.", "BoltzTraP2, band interpolation and Boltzmann transport, 2 runs (17 atoms): 3 s (4 bands, 20 irreducible k-points) and 4 s (5 bands, 35 irreducible k-points) on 4 vCPUs (AMD EPYC).", "Together these used 42 vCPU-minutes."]}}